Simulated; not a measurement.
{"formula": "C20H24N8O6S6", "space_group": "P-1", "property": "relaxed structure and formation energy", "method": {"name": "r²SCAN+rVV10", "program": "dft", "known_error": "On molecular and organic crystals with hydrogen in our tests, none with a Hubbard U, it put 14 formation energies 0.1 eV per atom below their measured enthalpies, and made volumes 5% too small, on average. Its competing phases and elements may have used any of our builds. Put on one zero, their energies agreed within 0.13 meV per atom in nine of ten, but about one magnetic run in fifty ended in another state."}, "notes": ["The hull is built from a list of measured and predicted phases of these elements, in the same method. Most of those were relaxed by a learned potential and then loosely by DFT, which in a few left the potential's cell as it was.", "The formation energy leaves out zero-point energy, which matters with so much hydrogen, and in our tests those of compounds rich in N–H bonds lay 0.06 to 0.19 eV per atom below their measured enthalpies.", "The cohesive energy is relative to free atoms, and not to free molecules.", "An organic compound can lie far above the hull and still keep, since its bonds change only over high barriers.", "The groups are judged by their atoms' distances, and leave out bonds to metals.", "A label such as C1 counts that element's sites, in the structure's order.", "The formation energy is relative to graphite, H₂ molecules, O₂ molecules, N₂ molecules and orthorhombic S₈.", "Our list of phases has no other structure of this formula, so none was compared."], "caution": "Some of these results are doubtful; see the notes after them.", "structure": {"cell": {"a": 6.271, "b": 7.111, "c": 15.048, "alpha": 90.41, "beta": 95.88, "gamma": 97.77}, "sites": [["C", "2i", 0.0431, 0.0372, 0.0406], ["C", "2i", 0.0538, 0.7013, 0.2413], ["C", "2i", 0.0783, 0.6401, 0.1561], ["C", "2i", 0.1019, 0.1919, 0.1977], ["C", "2i", 0.1045, 0.4222, 0.904], ["C", "2i", 0.1542, 0.3008, 0.7328], ["C", "2i", 0.3007, 0.1759, 0.1761], ["C", "2i", 0.3117, 0.4188, 0.878], ["C", "2i", 0.3363, 0.3599, 0.7921], ["C", "2i", 0.4486, 0.2506, 0.4096], ["H", "2i", 0.0672, 0.2546, 0.2594], ["H", "2i", 0.1947, 0.7507, 0.2877], ["H", "2i", 0.1935, 0.3727, 0.4427], ["H", "2i", 0.192, 0.0413, 0.407], ["H", "2i", 0.2363, 0.6402, 0.1334], ["H", "2i", 0.2525, 0.8219, 0.6009], ["H", "2i", 0.2585, 0.581, 0.5833], ["H", "2i", 0.4045, 0.527, 0.4066], ["H", "2i", 0.4496, 0.2239, 0.2177], ["H", "2i", 0.4467, 0.9646, 0.4113], ["H", "2i", 0.4519, 0.4665, 0.9251], ["H", "2i", 0.4952, 0.3596, 0.7702], ["O", "2i", 0.0626, 0.3321, 0.5623], ["O", "2i", 0.0966, 0.0165, 0.6193], ["O", "2i", 0.418, 0.2478, 0.616], ["N", "2i", 0.0943, 0.4899, 0.991], ["N", "2i", 0.3278, 0.3922, 0.4099], ["N", "2i", 0.3405, 0.7119, 0.599], ["N", "2i", 0.3565, 0.0725, 0.4146], ["S", "2i", 0.1151, 0.8954, 0.8785], ["S", "2i", 0.1848, 0.2188, 0.6247], ["S", "2i", 0.3211, 0.0679, 0.0743]], "relaxed_in": "r²SCAN+rVV10", "before_relaxation": {"source": "a measured one from the Crystallography Open Database", "space_group": "P-1", "cell": {"a": 6.275, "b": 7.188, "c": 15.396, "alpha": 91.84, "beta": 95.85, "gamma": 96.07}, "sites": [["C", "2i", 0.0404, 0.0364, 0.04], ["C", "2i", 0.0472, 0.7036, 0.2378], ["C", "2i", 0.0734, 0.6468, 0.1538], ["C", "2i", 0.0958, 0.1824, 0.1973], ["C", "2i", 0.1061, 0.4249, 0.9038], ["C", "2i", 0.1599, 0.3059, 0.735], ["C", "2i", 0.2934, 0.1727, 0.1749], ["C", "2i", 0.3131, 0.4319, 0.8773], ["C", "2i", 0.3391, 0.3733, 0.7922], ["C", "2i", 0.4425, 0.2493, 0.4104], ["H", "2i", 0.0732, 0.2348, 0.2527], ["H", "2i", 0.1692, 0.7492, 0.2773], ["H", "2i", 0.1856, 0.3735, 0.4152], ["H", "2i", 0.2126, 0.0539, 0.4184], ["H", "2i", 0.2133, 0.6562, 0.1348], ["H", "2i", 0.2701, 0.8151, 0.6021], ["H", "2i", 0.2856, 0.6049, 0.6019], ["H", "2i", 0.3872, 0.5083, 0.4086], ["H", "2i", 0.4166, 0.2178, 0.2138], ["H", "2i", 0.4311, 0.9816, 0.4139], ["H", "2i", 0.4352, 0.4762, 0.9169], ["H", "2i", 0.4791, 0.3795, 0.7734], ["O", "2i", 0.0711, 0.3472, 0.5691], ["O", "2i", 0.1029, 0.0322, 0.6178], ["O", "2i", 0.4236, 0.2534, 0.6192], ["N", "2i", 0.0943, 0.4905, 0.9914], ["N", "2i", 0.3251, 0.3934, 0.4115], ["N", "2i", 0.347, 0.72, 0.5989], ["N", "2i", 0.352, 0.0756, 0.4147], ["S", "2i", 0.1206, 0.9044, 0.8783], ["S", "2i", 0.1912, 0.2287, 0.6272], ["S", "2i", 0.3208, 0.075, 0.0719]]}}, "values": {"formation_energy_eV_per_atom": -0.224, "energy_above_hull_meV_per_atom": 206, "cohesive_energy_eV_per_atom": 4.66, "band_gap_eV": 0.36, "gap_is_direct": false, "least_direct_gap_eV": 0.38, "density_g_per_cm3": 1.67, "volume_Å3_per_atom": 10.33, "magnetic_order": "none", "covalent_groups_of_non_metals_per_formula_unit": {"C6H4S4": 1, "C12H8N2O6S2": 1, "CH6N3": 2}, "dimensions_of_bonding": 0, "is_polar": false, "nearest_neighbours_Å": {"H–N": 1.01, "C–H": 1.08, "N–N": 1.27, "C–N": 1.32, "C–C": 1.34, "O–S": 1.47, "C–S": 1.73}, "neighbours": {"C1": "1 C at 1.36 Å and 2 S at 1.75 Å", "C2, C3, C8 and C9": "1 H at 1.08 to 1.09 Å and 2 C at 1.38 to 1.40 Å (C–C–C 119 to 120°)", "C4 and C7": "1 H at 1.08 Å, 1 C at 1.34 Å and 1 S at 1.73 Å (C–C–S 117 to 118°)", "C5": "2 C at 1.40 Å and 1 N at 1.40 Å", "C6": "2 C at 1.39 and 1.40 Å (121° apart) and 1 S at 1.76 Å", "C10": "3 N (1 at 1.32, 1 at 1.33 and 1 at 1.34 Å)", "H1, H2, H5, H9, H11 and H12": "1 C at 1.08 to 1.09 Å", "H3 and H7": "1 N at 1.01 Å, facing 1 O at 2.02 to 2.06 Å (N–H···O 148 to 172°)", "H4, H6, H8 and H10": "1 N at 1.02 Å, facing 1 O at 1.80 to 1.89 Å (N–H···O 168 to 174°)", "O1, O2 and O3": "1 S at 1.47 Å", "N1": "1 N at 1.27 Å and 1 C at 1.40 Å (N–N–C 114°)", "N2, N3 and N4": "2 H at 1.01 to 1.02 Å (117 to 119° apart) and 1 C at 1.32 to 1.34 Å", "S1 and S3": "2 C at 1.73 to 1.75 Å (95° apart)", "S2": "3 O at 1.47 Å and 1 C at 1.76 Å"}, "lowest_mixture_of_other_formulas": [{"formula": "NH4CH2O2N", "space_group": "Ibam", "share_of_atoms": 0.295, "formation_energy_eV_per_atom": -0.731, "structure_is_from": "the Materials Project"}, {"formula": "C", "share_of_atoms": 0.286}, {"formula": "(NH4)2S5", "space_group": "P2_1/c", "share_of_atoms": 0.251, "formation_energy_eV_per_atom": -0.3, "structure_is_from": "the Materials Project"}, {"formula": "(NH4)2SO4", "space_group": "Pna2_1", "share_of_atoms": 0.151, "formation_energy_eV_per_atom": -0.92, "structure_is_from": "the Materials Project"}, {"formula": "N2", "space_group": "P4_2/mnm", "share_of_atoms": 0.018, "formation_energy_eV_per_atom": -0.047, "structure_is_from": "the Materials Project"}], "energy_above_that_mixture_meV_per_atom": 206}, "measured": ["Measured at 100 K: a = 6.275 Å, b = 7.188 Å, c = 15.396 Å, α = 91.84°, β = 95.85° and γ = 96.07° (Journal of the American Chemical Society, 2010; COD 4103303). The relaxed volume is 3.6% smaller. In the measured cell, the relaxed fractional coordinates put every atom but H within 0.15 Å of its measured place, and every H within 0.43 Å. A measured place of H is often rough, above all where it was found with X-rays, which hardly see H and put it too near the atom that it is bonded to."], "notes_on_the_results": {"notes": ["DFT reaches this structure both by itself and after a learned potential has taken the relaxation's first steps. No distortion of lower symmetry was looked for, except any that an order of spins or orbitals brings, so the crystal may be unstable against one.", "With a gap as narrow as this crystal's, r²SCAN+rVV10 can put the wrong valley lowest, as it does in Ge.", "The strongest bonds, judged by their lengths, form separate C₁₂H₈O₆N₂S₂, C₆H₄S₄ and CH₆N₃ groups, and the shortest contact between those is H–O at 1.80 Å. Between atoms other than H it is O–N at 2.82 Å.", "No moments survive from a start with parallel spins.", "The band gap is indirect, from the zone-boundary point k = (0.5, 0, −0.5) to the zone-boundary point k = (0, 0, 0.5). The least direct gap lies at the zone-boundary point k = (0.5, 0, −0.5). Here k is in the reciprocal axes of the conventional cell.", "In r²SCAN+rVV10, a gap as narrow as this crystal's is often half the real one, or less."]}, "run_times": {"relaxation_and_ground_state": ["The learned potential PET-MAD, first guess at the structure, which DFT may not use (64 atoms): 40 s on 4 vCPUs (AMD EPYC).", "r²SCAN+rVV10 single point, 4 runs (64 atoms): from 10 s (16 k-points, spin-polarised) to 24 s (24 k-points, spin-polarised, light settings) on 16 vCPUs, summing to 56 s.", "r²SCAN+rVV10 relaxation, 5 runs (64 atoms): from 16 s (60 k-points, 2 steps) to 79 s (30 k-points, 14 steps) on 16 vCPUs, summing to 3.7 min.", "r²SCAN+rVV10 single point with band energies, 2 runs (64 atoms, 40 k-points): 56 s (bands at 45 k-points) and 77 s (bands at 131 k-points) on 16 vCPUs (Intel Xeon).", "Together these used 1.9 vCPU-hours."]}}